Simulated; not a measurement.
{"material": "amorphous Ti₉₀Ge₁₀ oxide", "nominal_atomic_percent": {"Ge": 3.33, "O": 66.67, "Ti": 30.0}, "how_its_cells_were_made": "The learned potential PET-MAD-S 1.6 cooled 6 melts of about 100 atoms (starting temperature 2700 to 3300 K) at 60 to 73 K/ps, with its pressure corrected to DFT's, to 45% of their starting temperature, and then to 300 K in a few ps. VASP, in r²SCAN+rVV10 without spin, then relaxed each glass's atoms and volume at 0 K. Springs kept the hot anions from pairing. So fast a quench leaves more disorder than a real glass has, and the composition may really crystallise or unmix.", "cells": 6, "density": {"method": "The volume that VASP's r²SCAN+rVV10 gave after the learned potential's quench.", "known_error": "It was 4% from the measured density (root mean square) in 45 oxide glasses and dense films.", "g_per_cm3": 4.02}, "thermal_conductivity": {"method": "Calculated by the harmonic theory of Allen and Feldman, in r²SCAN+rVV10 without spin, by our plane-wave PAW DFT code. That relaxed each cell's atoms again at its volume, to 0.003 eV/Å, and found its force constants by perturbation theory, at 500 eV and Γ. They were interpolated to 4×4×4 wavevectors, with the long-ranged forces of the Born charges. A mode's diffusivity sums its couplings to the others by the heat flux, and we gave that sum's delta function a Gaussian's standard deviation of 1.2 to 1.3 meV, which is four spacings of the lower half of the modes. The modes have Bose–Einstein statistics, and the structure is frozen at every temperature. Anharmonicity, the long free paths of sound waves, any electrons' heat and a film's interfaces are left out.", "known_error": "It usually reads low, and it failed its check on films. For about 55 bulk oxide glasses at room temperature, it gave a median 0.8 of the measured value, and 0.65 to 1.1 for eight in ten. About a quarter of those were measured as diffusivities, which we multiplied by our own heat capacities. For 19 oxide and nitride films the median was 0.8 too, but that range was 0.5 to 1.6, and it predicted the changes between one laboratory's films no better than assuming none. In–Zn and In–Ga–Zn oxides read 0.45 to 0.75, and no oxide of Hf or Zr could be checked. Other temperatures are nearly unchecked, and the cold values can be much lower still, as Si₃N₄'s was at 100 K.", "numerical_tests": "In tests on three to fourteen oxide cells each, other k-points, a higher cutoff or HSE06 moved the value at 300 K by under 2%. Twice the atoms moved Al₂O₃'s by 2%, and SiO₂'s by −1 ± 8%. VASP's force constants, with our own sum, agreed within 3% in two cells.", "at_300_k_w_per_m_k": 1.17, "its_standard_error_over_the_cells": 0.02, "by_cell_at_300_k_w_per_m_k": {"1": 1.24, "2": 1.15, "3": 1.11, "4": 1.17, "5": 1.23, "6": 1.14}, "thermal_diffusivity_at_300_k_mm2_per_s": 0.445, "by_temperature_w_per_m_k": {"100 K": 0.524, "150 K": 0.771, "200 K": 0.95, "250 K": 1.08, "300 K": 1.17, "400 K": 1.29, "500 K": 1.36, "600 K": 1.4}}, "minimum_thermal_conductivity": {"method": "Cahill and Pohl's formula, for comparison, with the speeds of sound from Voigt's averages of VASP's r²SCAN+rVV10 elastic constants. For those a learned potential proposed how the ions follow a strain.", "known_error": "For about 75 oxides and nitrides, the value at 300 K was a median 1.0 times the measured one, and 0.7 to 1.6 for eight in ten. Such cells' Young's moduli average about a fifth under the measured ones, so the speeds are probably a tenth low.", "longitudinal_and_transverse_speeds_km_per_s": [6.26, 3.39], "at_300_k_w_per_m_k": 1.2, "at_high_temperature_w_per_m_k": 1.4}, "thermodynamics": {"method": "Our harmonic sums over the same r²SCAN+rVV10 modes of our DFT code, at constant volume.", "known_error": "They weren't checked against measurements. They leave out anharmonicity, expansion, the glass transition and the configurational entropy.", "heat_capacity_j_per_g_k": {"100 K": 0.234, "150 K": 0.381, "200 K": 0.499, "250 K": 0.59, "300 K": 0.657, "400 K": 0.744, "500 K": 0.795, "600 K": 0.826}, "vibrational_entropy_at_300_k_j_per_k_and_mole_of_atoms": 17.0, "zero_point_energy_mev_per_atom": 75.4}, "vibrations": {"method": "Our sums over the same harmonic r²SCAN+rVV10 modes and Allen–Feldman diffusivities of our DFT code, with the cells pooled. A participation ratio is 1 where all atoms share a mode's energy equally.", "known_error": "They weren't checked against measurements. In four cells of various glasses, VASP's wavenumbers agreed within about 5 cm⁻¹ (root mean square). So small a cell describes the lowest band poorly, and overstates a localised mode's participation ratio.", "columns": ["per cent of the modes", "their mean diffusivity in mm²/s", "per cent of the conductivity at 300 K", "their mean participation ratio at Γ", "per cent of the infrared intensity at Γ, by the Born charges of every cell"], "by_wavenumber_per_cm": {"0 to 100": [4.9, 0.867, 13.1, 0.34, 0.6], "100 to 200": [15.3, 0.55, 25.1, 0.44, 4.6], "200 to 300": [17.9, 0.462, 22.9, 0.47, 14.3], "300 to 400": [15.5, 0.398, 15.3, 0.46, 19.5], "400 to 500": [14.2, 0.336, 10.3, 0.42, 21.7], "500 to 600": [12.4, 0.298, 6.7, 0.38, 18.5], "600 to 700": [7.6, 0.252, 2.9, 0.3, 10.0], "700 to 800": [5.7, 0.331, 2.2, 0.28, 5.2], "800 to 900": [4.6, 0.321, 1.4, 0.2, 3.9], "900 to 1000": [1.8, 0.239, 0.3, 0.09, 1.6], "1000 to 1100": [0.1, 0.148, 0.0, 0.02, 0.1]}}, "dielectric_response": {"method": "Perturbation theory in r²SCAN+rVV10 by our DFT code, on a shifted 2×2×2 mesh, with the ions' part from the harmonic modes at Γ. One soft mode can dominate that part in a cell, so these are medians over every cell.", "known_error": "These weren't themselves checked against measurements. In 356 oxide cells both constants were a median 2% above those of a method in VASP, whose static constant erred by about 25% against measured oxides. That one was 1.6 to 1.8 times too high for five of nine films with much La or Zr, and only 0.4 to 0.6 of the four highest measured constants, those of Nb₂O₅, SrTa₂O₆, LaLuO₃ and a bismuth borate.", "electronic_dielectric_constant": 5.41, "static_dielectric_constant": 28.1, "mean_born_charges_e": {"Ge": 4.23, "O": -2.58, "Ti": 5.28}}, "run_times": ["r²SCAN+rVV10 relaxation, perturbation theory with a field and Allen–Feldman sums in our DFT code, 6 runs (99 to 102 atoms): 460 to 633 s each on 16 vCPUs (AMD EPYC)."]}